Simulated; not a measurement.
{"formula": "Sb3AsSe6", "space_group": "P2_1/m", "property": "effective masses", "method": {"name": "r²SCAN+rVV10 without spin–orbit coupling or phonons, as the bare bands' conductivity masses, averaged over each edge's carriers at 300 K", "program": "The DFT code and BoltzTraP2 26.3.1"}, "notes": ["The layers lie in the bc plane.", "A carrier's mass is the harmonic mean over directions.", "The distance to the next band is the least at one k-point, among the states within 0.1 eV of the edge.", "Spin–orbit coupling on its heavy atoms can change the masses markedly.", "Coordinates of k are in the reciprocal axes of the conventional cell."], "caution": "Some of these results are doubtful; see the notes after them.", "structure": {"cell": {"a": 11.885, "b": 3.915, "c": 12.497, "beta": 106.19}, "sites": [["Sb", "2e", 0.0604, 0.25, 0.3418], ["Sb", "2e", 0.4304, 0.25, 0.8607], ["Sb", "2e", 0.645, 0.25, 0.5652], ["As", "2e", 0.8254, 0.25, 0.0534], ["Se", "2e", 0.0347, 0.25, 0.8815], ["Se", "2e", 0.2438, 0.25, 0.2669], ["Se", "2e", 0.3849, 0.25, 0.0552], ["Se", "2e", 0.4249, 0.25, 0.604], ["Se", "2e", 0.7478, 0.25, 0.2128], ["Se", "2e", 0.8666, 0.25, 0.5075]], "relaxed_in": "r²SCAN+rVV10", "starting_structure": "a calculated one from the Alexandria database"}, "values": {"electron_mass_mₑ": 0.29, "electron_masses_by_direction_mₑ": {"along b": 0.14, "at 5° from [101]": 0.35, "at 2° from [10−1]": 2.1}, "electron_mass_within_layers_mₑ": 0.24, "electron_density_of_states_mass_mₑ": 0.56, "effective_density_of_conduction_states_at_300_K_per_cm3": 1.1e+19, "conduction_bottom_at": "near k = (0.24, 0, 0.02)", "distance_to_the_next_conduction_band_eV": 0.47, "hole_mass_mₑ": 0.49, "hole_masses_by_direction_mₑ": {"along b": 0.26, "at 4° from a": 0.52, "at 4° from the normal to the ab plane": 3.0}, "hole_mass_within_layers_mₑ": 0.47, "hole_density_of_states_mass_mₑ": 1.0, "effective_density_of_valence_states_at_300_K_per_cm3": 2.6e+19, "valence_top_at": "near k = (0.5, 0.16, −0.49)", "distance_to_the_next_valence_band_eV": 0.22}, "ground_state": {"method": "r²SCAN+rVV10", "program": "dft", "energy_above_hull_meV_per_atom": 44, "magnetic_order": "none"}, "notes_on_the_results": {"notes": ["The gap of these bands, 0.14 eV, is well under HSE06's with spin–orbit coupling, 0.37, so a light band's mass is probably too light.", "The remaining notes are on the crystal's structure and ground state.", "The ground state's band edges weren't searched for again with spin–orbit coupling, so its gap with that may be too wide.", "In r²SCAN+rVV10, a gap as narrow as this crystal's is often half the real one, or less."], "on_the_method": {"known_error": "These bands' gap is far from HSE06's, which our tests don't cover, and a light band's mass can then be off by a factor of two or more."}}, "run_times": {"this_property": ["r²SCAN+rVV10 single point with band energies, 7 runs (20 atoms, 48 k-points): from 11 s (bands at 2 k-points) to 71 s (bands at 320 k-points) on 16 vCPUs (AMD EPYC), summing to 5.0 min.", "BoltzTraP2, band interpolation and Boltzmann transport (20 atoms, 4 bands, 655 irreducible k-points): 18 s on 4 vCPUs (AMD EPYC).", "Together these used 82 vCPU-minutes."]}}